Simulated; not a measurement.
{"formula": "Sr2Ni4GeAs3", "space_group": "P-4m2", "property": "electric field gradients and quadrupole couplings", "method": {"name": "r²SCAN", "program": "our DFT code", "known_error": "In our tests on 74 crystals, 83 quadrupole couplings of various elements lay typically 10% from the measured ones, and within 25% four times in five, though small ones can be far off."}, "notes": ["The gradients are for atoms at rest. Vzz is the tensor's principal value of largest size. A coupling is the size of eQVzz/h, for the isotope's tabulated quadrupole moment Q (Stone, IAEA, INDC(NDS)-0833, 2021). A site's number counts its element's sites in the structure's order."], "caution": "Some of these results are doubtful; see the notes after them.", "values": {"sites": {"Sr": {"Vzz_1e21_V_per_m2": -1.48, "asymmetry": 0.73, "isotope": "87Sr", "quadrupole_coupling_size_MHz": 10.9, "highest_NQR_line_MHz": 1.74}, "Ni1": {"Vzz_1e21_V_per_m2": 0.95, "asymmetry": 0.0, "isotope": "61Ni", "quadrupole_coupling_size_MHz": 3.73, "highest_NQR_line_MHz": 1.87}, "Ni2": {"Vzz_1e21_V_per_m2": 0.26, "asymmetry": 0.0, "isotope": "61Ni", "quadrupole_coupling_size_MHz": 1.03, "highest_NQR_line_MHz": 0.514}, "Ni3": {"Vzz_1e21_V_per_m2": -2.32, "asymmetry": 0.38, "isotope": "61Ni", "quadrupole_coupling_size_MHz": 9.09, "highest_NQR_line_MHz": 4.65}, "Ge": {"Vzz_1e21_V_per_m2": -13.2, "asymmetry": 0.0, "isotope": "73Ge", "quadrupole_coupling_size_MHz": 62.4, "highest_NQR_line_MHz": 10.4}, "As1": {"Vzz_1e21_V_per_m2": -12.7, "asymmetry": 0.0, "Vzz_axis": "along c", "isotope": "75As", "quadrupole_coupling_size_MHz": 95.3, "highest_NQR_line_MHz": 47.7}, "As2": {"Vzz_1e21_V_per_m2": 2.97, "asymmetry": 0.42, "Vzz_axis": "along c (towards a neighbouring Ni)", "isotope": "75As", "quadrupole_coupling_size_MHz": 22.3, "highest_NQR_line_MHz": 11.5}}}, "structure": {"cell": {"a": 4.187, "c": 9.757}, "sites": [["Sr", "2g", 0, 0.5, 0.2478], ["Ni", "1a", 0, 0, 0], ["Ni", "1b", 0.5, 0.5, 0], ["Ni", "2g", 0, 0.5, 0.6209], ["Ge", "1c", 0.5, 0.5, 0.5], ["As", "1d", 0, 0, 0.5], ["As", "2g", 0, 0.5, 0.8741]], "relaxed_in": "r²SCAN", "starting_structure": "a calculated one from the Alexandria database"}, "ground_state": {"method": "r²SCAN", "program": "our DFT code", "energy_above_hull_meV_per_atom": 42, "magnetic_order": "none"}, "notes_on_the_results": {"notes": ["By Löwdin's projections, As1's p orbital along the axis of Vzz holds 1.35 electrons, and the two across it 1.13 each on average; As2's p orbital along the axis of Vzz holds 1.27 electrons, and the two across it 1.30 each on average. These counts move charge from anions to cations, so they compare only between sites with like neighbours, and to about 0.03 electron. In our tests such counts followed large changes of a gradient, but not always those of about 10%.", "The gradient at Ni1, Ni2 and Ni3 is less sure than the known error says. In our repeats of gradients over 0.3 × 10²¹ V/m² that passed our other checks, our DFT code's and VASP's sizes differed by over a quarter at 17 of 48 sites of Ni and 12 of 44 of Ir, against 4% of all others.", "At Sr, Ni1, Ni2, Ni3 and Ge, a coarser mesh of k-points may change the gradient by up to a quarter, or by 0.04 × 10²¹ V/m² where it is small."]}, "run_times": {"this_property": ["Our DFT code, r²SCAN single point with electric field gradients, 2 runs (10 atoms): 25 s (1,152 k-points) and 34 s (2,352 k-points) on 16 vCPUs (AMD EPYC).", "Our DFT code, r²SCAN single point (10 atoms, 576 k-points): 67 s on 4 vCPUs (AMD EPYC).", "Together these used 20 vCPU-minutes."]}}